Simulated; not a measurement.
{"formula": "CuIrTe4", "space_group": "C2/m", "property": "Mössbauer parameters", "of": {"nucleus": "193Ir"}, "method": {"name": "r²SCAN+rVV10", "program": "dft", "known_error": "These runs use's own PAW data, which differ from the ground state's."}, "notes": ["Spin–orbit coupling is left out, which can move the gradients at and beside Ir and Te. In our tests it moved some heavy elements' by next to nothing, and Bi's in Bi₂Se₃ by over half."], "values": {"sites": {"Ir": {"isomer_shift_mm_per_s": -0.65, "quadrupole_splitting_mm_per_s": 1.07, "Vzz_1e21_V_per_m2": 6.93, "asymmetry": 0.1, "Vzz_axis": "at 68° to its shortest bond (to Te)"}}}, "structure": {"cell": {"a": 12.417, "b": 3.988, "c": 6.997, "beta": 122.8}, "sites": [["Cu", "2a", 0, 0, 0], ["Ir", "2d", 0, 0.5, 0.5], ["Te", "4i", 0.1192, 0, 0.4343], ["Te", "4i", 0.3576, 0, 0.055]], "relaxed_in": "r²SCAN+rVV10", "starting_structure": "a calculated one from the Alexandria database"}, "ground_state": {"method": "r²SCAN+rVV10", "program": "dft", "energy_above_hull_meV_per_atom": 42, "magnetic_order": "none"}, "notes_on_the_results": {"notes": ["The parameters are for atoms at rest. Velocities are for the γ ray of 73 keV. The splitting has the sign of eQVzz, for the ground level's tabulated quadrupole moment Q of +751 mb (Stone, IAEA, INDC(NDS)-0833, 2021).", "By Löwdin's projections in the DFT code, Ir's d orbitals hold 8.14 electrons, and dxy + dx²−y² − (dxz + dyz)/2 − dz² is −0.05, with z along the axis of Vzz. These counts move charge from anions to cations, so they compare only between sites with like neighbours, and to about 0.03 electron. A positive imbalance makes Vzz more positive, but uneven p orbitals, which aren't counted, often outweigh it.", "The isomer shift is against Ir metal, from the density at the nucleus by a straight line that is fitted to the measured shifts of 7 sites. So few sites make the known error itself unsure, and five of them are complex ions, which we calculated in salts of our own choice."]}, "run_times": {"this_property": ["r²SCAN+rVV10 single point with electric field gradients (6 atoms, 2,904 k-points): 32 s on 16 vCPUs (Intel Xeon).", "r²SCAN+rVV10 single point with electric field gradients on a coarser k-mesh as a check (6 atoms, 1,296 k-points): 53 s on 4 vCPUs (Intel Xeon).", "r²SCAN+rVV10 single point (6 atoms, 640 k-points): 16 s on 16 vCPUs (AMD EPYC).", "Together these used 16 vCPU-minutes."]}}